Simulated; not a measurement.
{"formula": "BaSbO(BO3)", "space_group": "Pnma", "property": "point defect", "of": {"defect": "Ba vacancy"}, "method": {"name": "r²SCAN supercell at one k-point, searched from several starting structures in PBEsol, corrected for its size, and set against HSE06's band edges", "program": "VASP 6.6.1, with our DFT code for the band edges and the permittivity, and pydefect 0.10.1 for the correction"}, "notes": ["Charges from +4 to −2 were calculated, in a supercell of 56 atoms whose images lie 10.0 Å apart. There, at one mean-value k-point, away from Γ, VASP relaxed 57 defect structures with PBEsol, and then, with r²SCAN, the best at each charge that the defect held. A relaxation stops, often at its first step in the second functional, once it is predicted to gain under 4 meV more in the first or 8 meV in the second, and that gain is counted. One that runs out of steps may have up to 50 meV left. The size correction (after Kumagai and Oba) uses a static permittivity of 7 to over 200 by axis.", "The band edges are HSE06's, by our DFT code, 4.8 eV apart. Aligned by the mean electrostatic potential, HSE06's valence-band top lies 0.50 eV below r²SCAN's, and its conduction-band bottom 0.27 eV above r²SCAN's, whose gap is 4.06 eV with the supercell's settings. These values leave out spin–orbit coupling, which narrows the ground state's gap by 0.02 eV. Unless it is said below, a deep level stays put while those edges move, so its depth changes by that edge's shift.", "Only the nearest neighbours are listed, so longer bonds may be left out.", "The remaining notes are on the crystal's structure and ground state.", "The gap in r²SCAN is typically 20 to 30% too narrow, by our tests."], "caution": "Some of these results are doubtful; see the notes after them.", "values": {"stable_charges": null, "transition_levels": null, "formation_energy_with_fermi_level_at_valence_band_top_eV": null, "formation_energy_with_fermi_level_in_mid_gap_eV": null}, "structure": {"cell": {"a": 8.662, "b": 5.076, "c": 9.824}, "sites": [["Ba", "4c", 0.0063, 0.25, 0.1883], ["Sb", "4c", 0.1964, 0.25, 0.5523], ["B", "4c", 0.298, 0.25, 0.9511], ["O", "4c", 0.3036, 0.25, 0.0908], ["O", "4c", 0.4132, 0.25, 0.5802], ["O", "8d", 0.2061, 0.5101, 0.3856]], "relaxed_in": "r²SCAN", "starting_structure": "a guess, made by putting other elements into another crystal's structure, and relaxing or resizing it with learned potentials"}, "ground_state": {"method": "r²SCAN", "program": "our DFT code", "energy_above_hull_meV_per_atom": 0, "magnetic_order": "none"}, "notes_on_the_results": {"notes": ["The defect's levels aren't settled, since at a charge of +4 and +2 the whole cell rearranged. Started from the same rearrangement, the perfect supercell gains nothing that matters in PBEsol, so the rearrangement is the defect's own, and reaches too far for this cell.", "The study goes on without counting those runs of the defect, so none of the numbers below is settled. That leaves no calculated state at a charge of +4, though one there may be stable. It may lie far lower, so any formation energy below may be far too high, and any charge beyond those that were calculated is a guess. As the Fermi level rises through the gap, the defect's charge goes from +2 to −2. (+2/−2) isn't settled: at a charge of +1, its electron might trap itself in so polar a crystal, and no distortion that would trap it was calculated. Whatever that state's energy, the charges +2 and 0 cross 1.45 eV above the valence-band top and 3.38 eV below the conduction-band bottom. The charge of −2 may not be stable at all, since the state at a charge of +1 may lie lower.", "At a charge of −2, its 9 nearest O (at first 2.75 to 3.00 Å away) move about 0.2 Å outwards. At a charge of +2, one O atom nearby moves 2.3 Å, and then has 1 B at 1.41 Å and 1 Sb at 1.91 Å.", "Formation energy, not settled: 1.47 eV with the Fermi level in mid-gap (1.45 eV at the valence-band top and −3.37 eV at the conduction-band bottom), under the conditions of growth that favour the defect most, with a chemical potential, counted from the element at 0 K, of −4.68 eV for Ba, in equilibrium with solid Sb₂O₃ from the Materials Project, solid BaB₄O₇ from the Materials Project and solid BaSb₂O₆ from the Materials Project. Under the conditions that favour it least, it costs 0.73 eV more. Where the energy is below zero, the defect would form until it had moved the Fermi level.", "At a charge of −1 the defect can capture an electron from the conduction-band bottom, which frees 3.80 eV. Its luminescence isn't settled, since its levels aren't, so these numbers are only for information. The atoms then move, by 4.2 amu^½ Å in mass-weighted distance, and give 1.41 eV to phonons, so the emission peaks at 2.39 eV. Of that relaxation, 0.62 eV is the correction for the cell's size, mostly for the ions' polarisation beyond it. The motion and its forces are only those within the cell. By the forces that set off that motion, the phonons' mean energy is 58 meV, and so the Huang–Rhys factor is 24. That makes the band 0.67 eV wide at half its height in the cold, and 0.75 eV at 300 K. The two states' parabolas cross 1.0 eV up, which is the classical barrier to capture without light. Any error in HSE06's gap passes into these energies. This capture is at the level (−1/−2), 1.04 eV above the valence-band top and 3.80 eV below the conduction-band bottom. That isn't among the levels above, since the state at a charge of −1 misses being stable by 0.18 eV where it comes nearest. In that state the hole traps itself. 32% of its orbital is on one Sb, with 55% in all on four O nearby. The Sb's 4 bonds to O, of 1.88 to 2.48 Å, shorten by between 0.02 and 0.27 Å. Of the atoms that hold it, two O close from 5.07 to 4.49 Å.", "At a charge of +4, +2 and 0 at least one starting structure didn't settle, or rearranged the whole cell, and is left out. At a charge of 0 or above, the vacancy's holes can bond the anions around it in many ways. So further starting structures brought those anions together, or moved one towards the empty site. The most promising new structures, if any, were also relaxed in r²SCAN, and count where it finds them clearly lower. A still lower one isn't ruled out.", "These further numbers aren't settled. States at a charge of +4 and +2 aren't counted, since the whole cell rearranged. A state at a charge of +1 isn't counted, since this method can't put a further, loosely held hole on the same footing as the trapped first one. If they are counted, then by r²SCAN's own states, at +4, +3, +2, +1, 0, −1 and −2, without the trapped one, (+4/−2) lies 1.50 eV above the valence-band top, the metastable (+2/+1) lies 2.17 eV below the conduction-band bottom and the uncounted state at a charge of +2 misses being stable by 0.16 eV."], "on_the_method": {"known_error": "This sort of defect wasn't checked systematically, but donors' levels deeper than 0.1 eV were 0.4 eV from measured ones on average, and anion vacancies' 0.6 eV; formation energies were 0.5 eV off for Schottky and Frenkel pairs, nearly all in halides, and a like calculation of neutral oxygen vacancies was 0.8 eV off."}}, "run_times": {"this_property": ["Our DFT code, r²SCAN single point (28 atoms, 24 k-points): 21 s on 4 vCPUs (Intel Xeon).", "Our DFT code, HSE06 single point with band energies (28 atoms, 18 k-points, bands at 3 k-points): 99 s on 16 vCPUs (Intel Xeon).", "Our DFT code, r²SCAN single point with band energies (28 atoms, 54 k-points, bands at 4 k-points): 33 s on 4 vCPUs (Intel Xeon).", "Our DFT code, r²SCAN DFPT Γ-point phonons, permittivity and Born charges with their ground state (28 atoms, 24 k-points, further k-points of its own for the field's response): 96 s on 16 vCPUs (Intel Xeon).", "pydefect, finite-size charge corrections, 64 runs: 2 to 15 s each on 4 vCPUs, summing to 3.5 min.", "Its runs, timed or not, include those on the perfect crystal, and any on an element, but not those behind its hull of competing phases."]}}